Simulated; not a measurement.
{"series": "Defects on Sb's site in AlSb, at a charge of −1, as scatterers of heat", "what_changes": "the guest", "about": "These values are gathered from the members' own records, and the series may have further members that aren't given here. A pair of members is compared in the methods that have both. The methods disagree on it if two put it in opposite orders, each by more than any stated margin, and it's otherwise too close to tell if one is within that margin. Signs are counted likewise. A percentage is null where the mean size is within the margin. Agreement between methods doesn't show that they're right.", "quantities": [{"quantity": "the thermal resistivity that 1e20 defects per cm³ add at 300 K, in m K/kW", "methods_and_checks": ["Each value is from VASP's force constants in that method, our T-matrix for one defect, and phono3py's Boltzmann equation, with our own sum over the three lowest branches. HSE06 and PBEsol take part of their force constants from r²SCAN, so the three aren't independent. Scattering by free carriers is left out, and for dopants that give them the measured added resistivity is typically four times r²SCAN's. For other impurities r²SCAN's is typically off by a factor of 1.6, either way. Both missed our pass mark of 1.5. Defects nearly always lower the conductivity, so the tally of signs says little here."]}, {"quantity": "the fall in the conductivity, as a mean over directions, at 300 K with 1e20 defects per cm³, in per cent", "methods_and_checks": ["Each value is from VASP's force constants in that method, our T-matrix for one defect, and phono3py's Boltzmann equation, with our own sum over the three lowest branches. HSE06 and PBEsol take part of their force constants from r²SCAN, so the three aren't independent. Scattering by free carriers is left out, and for dopants that give them the measured added resistivity is typically four times r²SCAN's. For other impurities r²SCAN's is typically off by a factor of 1.6, either way. Both missed our pass mark of 1.5. Defects nearly always lower the conductivity, so the tally of signs says little here."]}, {"quantity": "the guest's mean stiffness against being moved alone, as a change in per cent from that of the atom that it replaces", "methods_and_checks": ["Each value is from VASP's force constants in that method, our T-matrix for one defect, and phono3py's Boltzmann equation, with our own sum over the three lowest branches. HSE06 and PBEsol take part of their force constants from r²SCAN, so the three aren't independent. Scattering by free carriers is left out, and for dopants that give them the measured added resistivity is typically four times r²SCAN's. For other impurities r²SCAN's is typically off by a factor of 1.6, either way. Both missed our pass mark of 1.5."]}]}